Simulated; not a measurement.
{"formula": "Cd2SnO4", "space_group": "Pbam", "property": "quasiparticle band gap", "method": {"name": "G₀W₀ from r²SCAN with the DFT code's correction for the incomplete basis, without phonons or spin–orbit coupling, but for the values that name the coupling", "program": "The DFT code, with the basis correction from", "known_error": "In our tests on 12 compounds of Cd, G₀W₀ from r²SCAN with the basis correction and the self-energy's diagonal alone missed 12 measured band gaps by 0.1 eV on average (by 4% in the median) and by 0.3 at worst, and was too wide in 5 and too narrow in 7. Spin–orbit coupling was included in those tests."}, "notes": ["For the gap with spin–orbit coupling, each band edge is moved as the coupling moves it in r²SCAN.", "Excitons absorb light below this gap: by some tens of meV in a covalent semiconductor, by up to several tenths of an eV in an oxide, and by 1 to 4 eV where molecular ions or separate groups, such as NO₂⁻ or VO₄³⁻, hold them.", "Coordinates of k are in the reciprocal axes of the conventional cell."], "caution": "Some of these results are doubtful; see the notes after them.", "structure": {"cell": {"a": 5.586, "b": 9.935, "c": 3.2}, "sites": [["Cd", "4g", 0.06, 0.3233, 0], ["Sn", "2b", 0, 0, 0.5], ["O", "4g", 0.2343, 0.0408, 0], ["O", "4h", 0.1361, 0.8082, 0.5]], "relaxed_in": "r²SCAN", "starting_structure": "a measured one from the Crystallography Open Database"}, "values": {"band_gap_eV": 2.27, "gap_type": "indirect, but nearly direct", "valence_top_at": "zone-boundary point k = (0, 0, 0.5)", "conduction_bottom_at": "Γ", "least_direct_gap_eV": 2.33, "least_direct_gap_at": "Γ", "numerical_error_eV": 0.25, "quasiparticle_weight_at_valence_top": 0.76, "quasiparticle_weight_at_conduction_bottom": 0.83, "gap_between_the_same_states_in_r²SCAN_eV": 1.13, "gap_between_the_same_states_with_bare_exchange_eV": 9.5, "band_gap_with_spin_orbit_eV": 2.27, "least_direct_gap_with_spin_orbit_eV": 2.33}, "ground_state": {"method": "r²SCAN", "program": "dft", "energy_above_hull_meV_per_atom": 0, "band_gap_eV": 1.13, "band_gap_with_spin_orbit_eV": 1.13, "magnetic_order": "none"}, "notes_on_the_results": {"notes": ["Other k-points, in another valley or along a flat band, lie so near an edge in energy that whether the gap is direct is too close to tell. Taken at face value, the valence band is 0.03 eV lower at the zone-boundary point k = (0, 0.5, 0.5) than at the zone-boundary point k = (0, 0, 0.5).", "On 64 k-points, with the screening and the empty bands cut off at 100 eV, G₀W₀'s gap is an unconverged 1.71 eV between the final edge states. Extrapolating the mesh, from 30 and 64 points, changes that by −0.01 eV. The DFT code's own correction for the incomplete basis, taken from two further runs on that finer mesh, one without it and one with it and with the program's own choice of bands and screening cutoff, changes it by +0.57 eV. The numerical error is about ±0.25 eV, mostly from the basis. The basis's share of that error isn't measured for this crystal, but is taken as 40% of the correction, and at least 0.25 eV.", "G₀W₀ more than doubles r²SCAN's gap, so it depends more than usual on that start. In our tests on 14 such crystals (with an extrapolated basis), a start from HSE06 gave 0.1 to 1.3 eV more, with a median of 0.45.", "The compact d levels of Cd converge very slowly with the basis in GW, so where they form a band edge, the gap rests on the DFT code's correction for that basis, and may be off by a few tenths of an eV. Its accuracy isn't established for Cd, where the error may be larger.", "Spin–orbit coupling changes r²SCAN's gap by under 0.02 eV.", "As is usual, this G₀W₀ takes only the self-energy's diagonal, and linearises the quasiparticle equation. The weights Z are from the runs without the basis correction.", "The DFT code gives the quasiparticle levels and their correction for the basis, and our own scripts extrapolate them in k-points and interpolate them onto a denser mesh of k-points."]}, "run_times": {"this_property": ["G₀W₀@r²SCAN quasiparticle energies with their ground state (14 atoms, 30 k-points, 481 bands, 100 eV screening cutoff): 65 s on 4 vCPUs (AMD EPYC).", "G₀W₀@r²SCAN quasiparticle energies with their ground state (14 atoms, 64 k-points, 481 bands, 100 eV screening cutoff): 21 s on 16 vCPUs (AMD EPYC).", "r²SCAN single point with band energies, 2 runs (14 atoms, 60 k-points): 6 s (bands at 24 k-points) and 7 s (bands at 1 k-point) on 4 vCPUs.", "G₀W₀@r²SCAN quasiparticle energies without the basis correction, with their ground state (14 atoms, 64 k-points, 481 bands, 100 eV screening cutoff): 1.7 min on 4 vCPUs (Intel Xeon).", "G₀W₀@r²SCAN quasiparticle energies with the basis correction, with their ground state (14 atoms, 64 k-points, 332 bands, 100 eV screening cutoff): 2.4 min on 4 vCPUs (Intel Xeon).", "r²SCAN+SOC single point with band energies (14 atoms, 60 k-points, with a search for the band edges over many further k-points): 24 s on 16 vCPUs (Intel Xeon).", "Together these used 33 vCPU-minutes."]}}